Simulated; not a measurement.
{"formula": "NiWO4", "space_group": "P2/c", "property": "the optical frequencies, with the atoms that move in each", "method": {"name": "lattice dynamics at Γ, starting from the crystal as relaxed in r²SCAN+D4", "program": "our DFT code", "run_in": "r²SCAN+D4", "as_run": ["Our DFT code calculated the vibrations at Γ from displacements in r²SCAN+D4, for the relaxed crystal, in its magnetic order."], "in_general": "The harmonic frequencies at the zone centre of the primitive cell are calculated in the ground state's own method and magnetic order, for a metal or an insulator. They leave out the longitudinal shift, anharmonicity and the rest of the zone, so they can't show that a crystal is stable. Against 15 or more crystals' measurements, r²SCAN's and HSE06's highest frequency was typically 2 or 3% off, more if soft. Our DFT code gives the force constants, or VASP the forces on displaced atoms, from which our own scripts take them. The scripts impose the crystal's symmetry and the acoustic sum rule, and find the modes."}, "notes": ["Our DFT code calculated the vibrations at Γ from displacements in r²SCAN+D4, for the relaxed crystal, in its magnetic order."], "structure": {"cell": {"a": 4.57, "b": 5.647, "c": 4.893, "beta": 89.77}, "sites": [["Ni", "2e", 0, 0.1566, 0.25], ["W", "2f", 0.5, 0.6803, 0.25], ["O", "4g", 0.241, 0.1213, 0.5948], ["O", "4g", 0.2784, 0.3914, 0.0694]], "relaxed_in": "r²SCAN+D4", "starting_structure": "a measured one from the Crystallography Open Database"}, "values": {"lowest_optical_vibration_at_Γ_in_cm⁻¹": 99, "highest_vibration_at_Γ_without_the_longitudinal_shift_in_cm⁻¹": 878}, "notes_on_the_results": {"notes": ["Optical vibrations at Γ in cm⁻¹, each with the element that has the largest share of its kinetic energy: 99 (88% W), 150 (70% W), 177 (47% W), 186 (48% Ni), 204 (69% Ni), 222 (48% Ni), 223 (71% O), 231 (76% Ni), 234 (74% Ni), 262 (64% O), 279 (84% O), 299 (45% Ni), 316 (67% O), 317 (98% O), 333 (87% O), 335 (92% O), 352 (97% O), 373 (98% O), 390 (91% O), 427 (98% O), 451 (99% O), 460 (97% O), 506 (97% O), 509 (99% O), 551 (99% O), 553 (89% O), 666 (97% O), 675 (97% O), 700 (97% O), 736 (91% O), 770 (93% O), 852 (99% O), 878 (97% O). In a polar crystal these are the transverse frequencies.", "Each element's frequency in cm⁻¹, if one of its atoms moved in every primitive cell, all in step, with the other atoms held, as a root mean square over sites and directions: Ni 228, W 245 and O 520. The root mean square of all the frequencies at Γ, with the three acoustic ones as zero, is 446 cm⁻¹."]}, "run_times": {"this_calculation": ["Our DFT code, r²SCAN+D4 finite-difference Γ-point phonons with their ground state (24 atoms, 75 k-points, spin-polarised): 17 min on 16 vCPUs (AMD EPYC)."]}}